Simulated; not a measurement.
{"formula": "K2ZrNb6Cl18", "space_group": "R-3", "property": "electric field gradients and quadrupole couplings", "method": {"name": "r²SCAN", "program": "dft", "known_error": "In our tests on 74 crystals, none a known magnet or with a U, 83 quadrupole couplings lay typically 10% from the measured ones, but small ones can be far off, and in four salts with nearly degenerate d orbitals Fe's Mössbauer splittings were mostly 1.6 to 3 times too large."}, "notes": ["The gradients are for atoms at rest. Vzz is the tensor's principal value of largest size. A coupling is the size of eQVzz/h, for the isotope's tabulated quadrupole moment Q (Stone, IAEA, INDC(NDS)-0833, 2021). A site's number counts its element's sites in the structure's order.", "The remaining notes are on the crystal's structure and ground state.", "r²SCAN can choose the wrong magnetic order, or give one to a crystal that really has none."], "caution": "Some of these results are doubtful; see the notes after them.", "values": {"sites": {"K": {"Vzz_1e21_V_per_m2": null}, "Zr": {"Vzz_1e21_V_per_m2": null}, "Nb": {"Vzz_1e21_V_per_m2": -6.52, "asymmetry": 0.4, "isotope": "93Nb", "quadrupole_coupling_size_MHz": 50.5, "highest_NQR_line_MHz": 8.3}, "Cl1": {"Vzz_1e21_V_per_m2": 10.2, "asymmetry": 0.6, "isotope": "35Cl", "quadrupole_coupling_size_MHz": 20.1, "highest_NQR_line_MHz": 10.6}, "Cl2": {"Vzz_1e21_V_per_m2": -7.93, "asymmetry": 0.7, "isotope": "35Cl", "quadrupole_coupling_size_MHz": 15.7, "highest_NQR_line_MHz": 8.44}, "Cl3": {"Vzz_1e21_V_per_m2": 7.58, "asymmetry": 0.86, "Vzz_axis": "at 34° to its shortest bond (to Nb)", "isotope": "35Cl", "quadrupole_coupling_size_MHz": 15.0, "highest_NQR_line_MHz": 8.35}}}, "structure": {"cell": {"a": 9.321, "c": 25.362}, "sites": [["K", "6c", 0, 0, 0.2791], ["Zr", "3a", 0, 0, 0], ["Nb", "18f", 0.0451, 0.2012, 0.5447], ["Cl", "18f", 0.0299, 0.2377, 0.9415], ["Cl", "18f", 0.047, 0.2434, 0.1681], ["Cl", "18f", 0.0517, 0.2329, 0.389]], "relaxed_in": "r²SCAN", "starting_structure": "a guess, made by putting other elements into another crystal's structure, and relaxing or resizing it with learned potentials"}, "ground_state": {"method": "r²SCAN", "program": "dft", "energy_above_hull_meV_per_atom": 31, "magnetic_order": "ferromagnetic"}, "notes_on_the_results": {"notes": ["In 10²¹ V/m², Vzz comes out as −0.14 (asymmetry 0.63) at K and +10.0 (asymmetry 0.03) at Zr. That isn't given as a value, since it changes much with the k-points.", "At Cl1, a coarser mesh of k-points changes the gradient by 9%.", "By Löwdin's projections, Cl1's p orbital along the axis of Vzz holds 1.72 electrons, and the two across it 1.89 each on average; Cl2's p orbital along the axis of Vzz holds 1.87 electrons, and the two across it 1.73 each on average; Cl3's p orbital along the axis of Vzz holds 1.72 electrons, and the two across it 1.84 each on average. These counts move charge from anions to cations, so they compare only between sites with like neighbours, and to about 0.03 electron. In our tests an imbalance of under 0.2 electron followed the gradient poorly.", "The gradients are those of the magnetic state, whose order, uneven filling of the orbitals or slight distortion can give a site a gradient or an asymmetry that the structure's symmetry forbids. Where it makes a site's atoms differ, the largest is given. Vzz runs from +7.32 to +7.58 at Cl3 and from −6.52 to −5.25 at Nb. An NQR line leaves out the hyperfine field of that order, which would split it.", "Where the asymmetry is near 1, Vzz's sign and axis say little.", "The remaining notes are on the crystal's structure and ground state.", "A distortion to a lower symmetry strains the crystal by up to 0.3% and shifts atoms by up to 0.04 Å, which is averaged out in the structure that is given.", "Without a U, the gap in r²SCAN of a compound with moments on an open d shell can be several times too narrow."]}, "run_times": {"this_property": ["r²SCAN single point with electric field gradients, 2 runs (27 atoms, spin-polarised): 4.6 min (180 k-points) and 5.8 min (100 k-points) on 16 vCPUs (Intel Xeon).", "r²SCAN single point (27 atoms, 168 k-points, spin-polarised): 6.4 min on 16 vCPUs (Intel Xeon).", "Together these used 4.5 vCPU-hours."]}}